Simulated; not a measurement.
{"formula": "Y2FeAlC", "space_group": "P4/mmm", "property": "Bader charges", "method": {"name": "r²SCAN, with Bader's analysis of the density", "program": "our DFT code", "known_error": "In our tests on over 100 crystals, our DFT code's and VASP's mean charges of an element differed by 0.01 e in the median, and by about 0.3 e at most, in perchlorates, where our DFT code's match a calculation with all the electrons."}, "notes": ["A Bader charge is not an oxidation state: in a salt it's usually smaller, and in an alloy it also counts how the atoms share the space.", "Our own script averages the atoms' charges, and gives any maximum of the density on a bond between two like atoms of a non-metal or metalloid to those atoms.", "Electrons between the atoms, as in an electride, count as an atom's unless the density has a maximum there.", "The remaining notes are on the crystal's structure and ground state.", "r²SCAN puts the magnetic metals Cr, Fe and Co too low in energy beside many of their compounds, so one that has been made can seem unstable, most of all where that element is among its competing phases.", "r²SCAN can give a metal moments that are too large, or that the real one lacks, and can choose the wrong order."], "values": {"mean_charges_e": {"Y": 1.61, "Fe": 0.02, "Al": -1.39, "C": -1.84}, "mean_basin_volumes_Å3": {"Y": 15.9, "Fe": 17.2, "Al": 30.4, "C": 14.6}}, "structure": {"cell": {"a": 4.999, "c": 3.759}, "sites": [["Y", "2e", 0, 0.5, 0.5], ["Fe", "1a", 0, 0, 0], ["Al", "1c", 0.5, 0.5, 0], ["C", "1b", 0, 0, 0.5]], "relaxed_in": "r²SCAN", "starting_structure": "a calculated one from the Open Quantum Materials Database"}, "ground_state": {"method": "r²SCAN", "program": "our DFT code", "energy_above_hull_meV_per_atom": 77, "magnetic_order": "antiferromagnetic"}, "run_times": {"this_property": ["Our DFT code, r²SCAN single point with Bader charges (10 atoms, 490 k-points, spin-polarised): 15 s on 16 vCPUs (AMD EPYC)."]}}